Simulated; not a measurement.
{"formula": "LuNi2B2C", "space_group": "I4/mmm", "property": "relaxed structure and ground state", "method": {"name": "RPBE", "program": "dft", "in_general": "The crystal is relaxed with density functional theory in a plane-wave PAW code, using RPBE, a GGA functional, with spin. DFT starts from a learned potential's guess (PET-MAD or PET-OMat) where that lies near the starting structure, and from the starting structure too where the guess goes far. A few collinear magnetic orders are tried wherever a moment survives, and the relaxation keeps the starting symmetry unless such an order lowers it. All this is at 0 K, for perfectly ordered crystals, without zero-point energy, spin–orbit coupling, a Hubbard U or long-range dispersion forces."}, "values": {"volume_Å3_per_atom": 10.85, "density_g_per_cm3": 8.32, "formation_energy_eV_per_atom": -0.467, "band_gap_eV": 0.0, "magnetic_order": "none"}, "structure": {"cell": {"a": 3.498, "c": 10.639}, "sites": [["Lu", "2a", 0, 0, 0], ["Ni", "4d", 0, 0.5, 0.25], ["B", "4e", 0, 0, 0.3591], ["C", "2b", 0, 0, 0.5]], "relaxed_in": "RPBE", "starting_structure": "a calculated one from the Materials Project", "before_relaxation": {"space_group": "I4/mmm", "cell": {"a": 3.466, "c": 10.546}, "sites": [["Lu", "2a", 0, 0, 0], ["Ni", "4d", 0, 0.5, 0.25], ["B", "4e", 0, 0, 0.359], ["C", "2b", 0, 0, 0.5]]}}, "notes_on_the_results": {"notes": ["Relaxed LuNi₂B₂C: space group I4/mmm, 6 atoms in the primitive cell, 10.85 Å³ per atom, 8.32 g/cm³", "Neighbours: Lu has 4 C at 2.47 Å, 8 B at 2.89 Å, 8 Ni at 3.18 Å and 4 Lu at 3.50 Å. Ni has 4 B at 2.10 Å, 4 Ni at 2.47 Å and 4 Lu at 3.18 Å [NiB₄ tetrahedron]. B has 1 C at 1.50 Å, 4 Ni at 2.10 Å and 4 Lu at 2.89 Å. C has 2 B at 1.50 Å (180° apart) and 4 Lu at 2.47 Å.", "Formation energy: −0.467 eV per atom, from hcp Lu (space group P6_3/mmc), ferromagnetic fcc Ni (space group Fm-3m), α-rhombohedral B (space group R-3m) and graphite (space group P6_3/mmc).", "Magnetism: no moments. No lower state came from starting with parallel or opposed spins.", "Band gap (RPBE): none, so it is a metal. The density of states at the Fermi level, averaged over about 0.1 eV, is 0.60 per eV per atom."]}, "run_times": {"this_calculation": ["RPBE single point, 11 runs: from 4 s (6 atoms, 512 k-points, light settings) to 26 s (12 atoms, 256 k-points, spin-polarised, light settings) on 4 vCPUs, summing to 2.6 min.", "RPBE relaxation (6 atoms, 800 k-points, 6 steps): 28 s on 4 vCPUs (AMD EPYC).", "RPBE single point with band energies (6 atoms, 800 k-points, bands at 278 k-points): 10 s on 4 vCPUs (AMD EPYC).", "Together these used 13 vCPU-minutes."]}}